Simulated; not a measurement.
{"formula": "Rb2Pt(H2O2)(CN)4", "space_group": "C2/c", "property": "spin–orbit splittings at the band edges", "method": {"name": "r²SCAN with spin–orbit coupling", "program": "dft", "known_error": "In our tests on 11 semiconductors with no atom heavier than tellurium, r²SCAN's split-off energies were typically 5% under the measured ones (in Carrier and Wei, arXiv:cond-mat/0403409), while its gaps are usually too narrow, and its spin splittings have had only one test against measurement (Sakano et al., arXiv:1205.3005)."}, "notes": ["The bands, and so the gap, were made self-consistent with spin–orbit coupling, with no atom moved.", "The crystal has an inversion, which with time reversal keeps every level twofold, so no band's spins are split.", "The remaining notes are on the crystal's structure and ground state.", "In our tests on compounds of Rh, Ir, Pd, Pt or Au with oxygen or a halogen, the gap in r²SCAN was typically 30 to 50% narrower than HSE06's, which may itself be too wide.", "With spin–orbit coupling a gap in r²SCAN is usually too narrow, so it needn't be nearer the real one than the gap without."], "structure": {"cell": {"a": 13.629, "b": 11.602, "c": 6.606, "beta": 106.33}, "sites": [["Rb", "8f", 0.1714, 0.3552, 0.2102], ["Pt", "4a", 0, 0, 0], ["C", "8f", 0.0508, 0.1605, 0.5252], ["C", "8f", 0.1415, 0.0605, 0.0835], ["O", "8f", 0.0553, 0.4403, 0.7865], ["N", "8f", 0.0785, 0.2558, 0.5372], ["N", "8f", 0.2243, 0.0975, 0.1326], ["H", "8f", 0.0725, 0.38, 0.6963]], "relaxed_in": "r²SCAN", "starting_structure": "a calculated one from the Open Quantum Materials Database"}, "values": {"r²SCAN_gap_without_the_coupling_eV": 1.88, "r²SCAN_gap_with_the_coupling_eV": 1.74, "valence_top_at": "Γ", "conduction_bottom_at": "Γ", "valence_spin_splitting_meV": 0, "valence_spin_splitting_coefficient_α_eV_Å": 0, "conduction_spin_splitting_meV": 0, "conduction_spin_splitting_coefficient_α_eV_Å": 0}, "ground_state": {"method": "r²SCAN", "program": "dft", "energy_above_hull_meV_per_atom": 309, "magnetic_order": "none"}, "notes_on_the_results": {"notes": ["Without the coupling, neither edge is a threefold level that lies clear of the other bands, so no split-off energy is given."]}, "run_times": {"this_property": ["r²SCAN+SOC single point with band energies (30 atoms, 24 k-points, with a search for the band edges over many further k-points): 16 s on 16 vCPUs (AMD EPYC)."]}}